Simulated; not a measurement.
{"formula": "SrAl2SiO3N2", "space_group": "P2_12_12_1", "property": "Pockels effect", "method": {"name": "r²SCAN perturbation theory for χ⁽²⁾, the Raman tensors, the Born charges and the vibrations at Γ, in a clamped cell at 0 K and at low optical frequency", "program": "The DFT code for χ⁽²⁾, the Raman tensors and the refractive indices for the vibrations, the Born charges and the clamped permittivity for the crystal's structure, with our own scripts for combining those by Veithen, Gonze and Ghosez's formula", "known_error": "In our tests on ten bulk crystals with gaps over 1.5 eV in r²SCAN, a main entry was typically 16% from the measured one and 0.6 to 1.3 times it, but three or four times off against films of AlN and GaN, and other entries were rougher."}, "notes": ["r is in Voigt's notation, with x, y and z along a, b and c. Symmetry gives the entries that aren't listed, and all change sign in the inverted crystal.", "Each largest value is over all polarisations of the light and directions of the field. The field's sense, which isn't given, is the one that makes r positive, and its parts' signs follow that.", "A field E changes the refractive index n by −n³rE/2.", "The remaining notes are on the crystal's structure and ground state.", "The gap in r²SCAN is typically 20 to 30% too narrow, by our tests."], "structure": {"cell": {"a": 4.934, "b": 8.066, "c": 11.311}, "sites": [["Sr", "4a", 0.0155, 0.0429, 0.164], ["Al", "4a", 0.0032, 0.1632, 0.8382], ["Al", "4a", 0.0143, 0.4715, 0.0427], ["Si", "4a", 0.0031, 0.2979, 0.5747], ["O", "4a", 0.0452, 0.3466, 0.9169], ["O", "4a", 0.1276, 0.2084, 0.6955], ["O", "4a", 0.1517, 0.3689, 0.1679], ["N", "4a", 0.169, 0.9804, 0.9044], ["N", "4a", 0.21, 0.6565, 0.9922]], "relaxed_in": "r²SCAN", "starting_structure": "a calculated one from the Materials Project"}, "values": {"largest_r_pm_per_V": 0.6, "largest_n3r_pm_per_V": 3.58, "largest_n3r_over_the_permittivity_along_the_field_pm_per_V": 0.38, "of_the_largest_r": {"light_polarised": "at θ = 45° from z and φ = 0° from x", "field": "along b", "electrons_part_pm_per_V": 0.29, "ions_part_pm_per_V": 0.3, "clamped_permittivity_along_the_field": 9.39, "vibrations_that_give_most": [{"frequency_cm-1": 119, "part_pm_per_V": 0.44, "kinetic_energy": "46% on Sr and 37% on O"}, {"frequency_cm-1": 113, "part_pm_per_V": 0.12, "kinetic_energy": "81% on Sr"}]}, "r_pm_per_V": {"r52": 0.6, "r41": 0.28, "r63": 0.19}, "electrons_parts_pm_per_V": {"r52": 0.29, "r41": 0.3, "r63": 0.29}, "ions_parts_pm_per_V": {"r52": 0.3, "r41": -0.02, "r63": -0.1}, "refractive_indices_for_light_polarised": {"along a": 1.832, "along b": 1.814, "along c": 1.802}}, "ground_state": {"method": "r²SCAN", "program": "dft", "energy_above_hull_meV_per_atom": 3, "magnetic_order": "none"}, "notes_on_the_results": {"notes": ["The electrons' response keeps r²SCAN's own gap, which is about 4.5 eV on its k-mesh, though a mesh can miss the band edges. The cell is clamped, as above its acoustic resonances, so the part that a piezoelectric strain adds is left out.", "The product n³r is largest for about the same light and field as r.", "The ratio of n³r to the clamped permittivity along the field is largest for about the same light and field as r.", "The structure was relaxed with older ones. The vibrations and the Born charges have the older ones too."]}, "run_times": {"this_property": ["r²SCAN DFPT Γ-point phonons, permittivity and Born charges with their ground state (36 atoms, 24 k-points, further k-points of its own for the field's response): 2.2 min on 16 vCPUs (AMD EPYC).", "r²SCAN DFPT Raman tensors and χ⁽²⁾ with their ground state (36 atoms, 16 k-points, further k-points of its own for the field's response): 8.8 min on 16 vCPUs (Intel Xeon).", "Together these used 2.9 vCPU-hours."]}}